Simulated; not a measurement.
{"series": "Defects on a site of Ru in hcp Ru", "what_changes": "the guest", "about": "These values are gathered from the members' own records, and the series may have further members that aren't given here. A pair of members is compared in the methods that have both. The methods disagree on it if two put it in opposite orders, each by more than any stated margin, and it's otherwise too close to tell if one is within that margin. Signs are counted likewise. A percentage is null where the mean size is within the margin. Agreement between methods doesn't show that they're right.", "quantities": [{"quantity": "the relaxation volume, in Å³", "methods_and_checks": ["Plane-wave PAW DFT, from supercells' stresses, with each method on its own lattice. On about 4×4×4 k-points the main method (PBEsol, or RPBE in Fe, Co and Ni) missed 63 measured volumes of solutes and vacancies in elemental metals by just over 25% of their mean size on average, with every clear sign right, which narrowly fails a mark that was set beforehand. It was worst in iron and for both vacancies that were checked, whose contractions came out about twice the measured ones. No compound was checked. The series' departures from straight lines depend on the k-mesh, and are unsure."], "members": [{"member": "Ag on a site of Ru", "PBEsol": 2.7, "r²SCAN": 3.0, "RPBE": 3.4}, {"member": "Al on a site of Ru", "PBEsol": 0.7, "r²SCAN": 0.6, "RPBE": 0.7}, {"member": "Be on a site of Ru", "PBEsol": -2.9, "r²SCAN": -2.9, "RPBE": -3.1}, {"member": "Cd on a site of Ru", "PBEsol": 4.6, "r²SCAN": 4.9, "RPBE": 5.5}, {"member": "Co on a site of Ru", "PBEsol": -2.9, "r²SCAN": -2.3, "RPBE": -2.8}, {"member": "Cr on a site of Ru", "PBEsol": -1.8, "r²SCAN": -0.9, "RPBE": -1.8}, {"member": "Cu on a site of Ru", "PBEsol": -1.2, "r²SCAN": -1.3, "RPBE": -0.9}, {"member": "Ga on a site of Ru", "PBEsol": 0.9, "r²SCAN": 0.8, "RPBE": 1.2}, {"member": "Ge on a site of Ru", "PBEsol": 0.9, "r²SCAN": 0.9, "RPBE": 1.1}, {"member": "Hf on a site of Ru", "PBEsol": 6.0, "r²SCAN": 6.3, "RPBE": 6.7}, {"member": "In on a site of Ru", "PBEsol": 5.6, "r²SCAN": 5.8, "RPBE": 6.4}, {"member": "Ir on a site of Ru", "PBEsol": 0.7, "r²SCAN": 0.7, "RPBE": 0.6}, {"member": "Li on a site of Ru", "PBEsol": -1.3, "r²SCAN": -1.2, "RPBE": -1.1}, {"member": "Mg on a site of Ru", "PBEsol": 2.4, "r²SCAN": 2.4, "RPBE": 2.8}, {"member": "Mn on a site of Ru", "PBEsol": -2.5, "r²SCAN": -0.3, "RPBE": -1.5}, {"member": "Mo on a site of Ru", "PBEsol": 1.8, "r²SCAN": 1.9, "RPBE": 1.9}, {"member": "Nb on a site of Ru", "PBEsol": 3.8, "r²SCAN": 4.0, "RPBE": 4.0}, {"member": "Ni on a site of Ru", "PBEsol": -2.4, "r²SCAN": -2.4, "RPBE": -2.2}, {"member": "P on a site of Ru", "PBEsol": -1.4, "r²SCAN": -1.4, "RPBE": -1.5}, {"member": "Pd on a site of Ru", "PBEsol": 1.0, "r²SCAN": 1.1, "RPBE": 1.4}, {"member": "Pt on a site of Ru", "PBEsol": 1.5, "r²SCAN": 1.6, "RPBE": 1.7}, {"member": "Re on a site of Ru", "PBEsol": 1.2, "r²SCAN": 1.1, "RPBE": 1.0}, {"member": "Rh on a site of Ru", "PBEsol": 0.1, "r²SCAN": 0.1, "RPBE": 0.2}, {"member": "S on a site of Ru", "PBEsol": 0.9, "r²SCAN": 1.6, "RPBE": 1.8}, {"member": "Sb on a site of Ru", "PBEsol": 5.7, "r²SCAN": 5.9, "RPBE": 6.2}, {"member": "Sc on a site of Ru", "PBEsol": 4.5, "r²SCAN": 4.9, "RPBE": 5.3}, {"member": "Si on a site of Ru", "PBEsol": -0.9, "r²SCAN": -1.0, "RPBE": -1.0}, {"member": "Sn on a site of Ru", "PBEsol": 5.8, "r²SCAN": 5.9, "RPBE": 6.4}, {"member": "Ta on a site of Ru", "PBEsol": 4.0, "r²SCAN": 4.1, "RPBE": 4.3}, {"member": "Ti on a site of Ru", "PBEsol": 1.6, "r²SCAN": 1.8, "RPBE": 1.9}, {"member": "W on a site of Ru", "PBEsol": 2.3, "r²SCAN": 2.3, "RPBE": 2.3}, {"member": "Y on a site of Ru", "PBEsol": 9.1, "r²SCAN": 9.9, "RPBE": 10.4}, {"member": "Zn on a site of Ru", "PBEsol": 0.2, "r²SCAN": 0.3, "RPBE": 0.7}, {"member": "Zr on a site of Ru", "PBEsol": 6.4, "r²SCAN": 6.9, "RPBE": 7.1}, {"member": "a vacancy of Ru", "PBEsol": -4.2, "r²SCAN": -4.2, "RPBE": -4.2}, {"member": "vanadium on a site of Ru", "PBEsol": -0.5, "r²SCAN": -0.4, "RPBE": -0.4}], "agreement": {"margin": 0.7, "all methods": {"on_each_member's_sign": {"agree": 30, "disagree": 0, "too_close_to_tell": 6}, "on_each_pair's_order": {"agree": 523, "disagree": 3, "too_close_to_tell": 104}}, "r²SCAN against PBEsol": {"on_each_member's_sign": {"agree": 30, "disagree": 0, "too_close_to_tell": 6}, "on_each_pair's_order": {"agree": 532, "disagree": 3, "too_close_to_tell": 95}, "mean_difference": 0.225, "mean_absolute_difference_as_percent_of_the_mean_size": 9.4, "mean_absolute_difference_in_changes_between_members_as_percent_of_their_mean_size": 10.3}, "RPBE against PBEsol": {"on_each_member's_sign": {"agree": 31, "disagree": 0, "too_close_to_tell": 5}, "on_each_pair's_order": {"agree": 530, "disagree": 0, "too_close_to_tell": 100}, "mean_difference": 0.336, "mean_absolute_difference_as_percent_of_the_mean_size": 14.0, "mean_absolute_difference_in_changes_between_members_as_percent_of_their_mean_size": 11.8}}}]}